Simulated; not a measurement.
{"formula": "Na2AgAlAs2", "space_group": "Ibam", "property": "orbital make-up of the electronic states", "method": {"name": "r²SCAN, with Löwdin's projections of the states", "program": "our DFT code", "known_error": "In our tests on 61 crystals, our DFT code and VASP agreed within 0.05 eV on a centre and 1 point on a share nine times in ten, but another choice of orbitals often changes a share by 10 to 60% of itself, and typically moves a centre by 0.1 eV, or by 0.3 for an early metal's d and 0.7 for a metal's p."}, "notes": ["Our DFT code projects the states on free atoms' orbitals, made orthogonal by Löwdin's method, and our own script averages over energy, so counts and shares are approximate.", "A shell's centre is the mean energy of the middle 80% of its filled states, over all its element's atoms, and its marks are the means around their 10% and 90% points. Its count includes its share of the bonds, so a formally empty shell has one too.", "Energies are from the valence-band top, and states are counted down to −12 eV, or −17 for Al 3p, As 4s and As 4p. A shell may have gaps between its marks, so its centre is a mean and needn't be a level. Weight in a distant band can pull a mark far out, and the centre too.", "The shares of the highest filled and the lowest empty state are means over any states that are degenerate with them. Those within 0.3 eV can differ, since a flatter band nearby can outweigh that state."], "caution": "Some of these results are doubtful; see the notes after them.", "values": {"filled_shells": {"Ag 4d": {"electrons_per_atom": 9.9, "centre_eV": -4.59, "lower_mark_eV": -5.4, "upper_mark_eV": -3.1}, "Al 3p": {"electrons_per_atom": 1.9, "centre_eV": null, "lower_mark_eV": null, "upper_mark_eV": -1.8}, "As 4s": {"electrons_per_atom": 1.6, "centre_eV": -10.53, "lower_mark_eV": -11.8, "upper_mark_eV": -5.0}, "As 4p": {"electrons_per_atom": 4.3, "centre_eV": -2.52, "lower_mark_eV": -5.3, "upper_mark_eV": -0.7}}, "shares_within_0.3_eV_of_the_valence_band_top_percent": {"As 4p": 82, "Ag 4d": 10, "Al 3p": 3, "As 4s": 1, "the rest": 4}, "shares_within_0.3_eV_of_the_conduction_band_bottom_percent": {"As 4s": 35, "As 4p": 14, "Al 3p": 1, "the rest": 51}, "shares_of_the_highest_filled_state_percent": {"As 4p": 85, "Ag 4d": 10, "Al 3p": 3, "the rest": 2}, "shares_of_the_lowest_empty_state_percent": {"As 4s": 39, "As 4p": 6, "the rest": 55}}, "structure": {"cell": {"a": 5.884, "b": 14.101, "c": 6.111}, "sites": [["Na", "8j", 0.2135, 0.1752, 0], ["Ag", "4a", 0, 0, 0.25], ["Al", "4b", 0.5, 0, 0.25], ["As", "8j", 0.2094, 0.3885, 0]], "relaxed_in": "r²SCAN", "starting_structure": "a calculated one, made by putting other elements into a structure from the Materials Project or the Crystallography Open Database and relaxing it with the learned potential PET-OMat"}, "ground_state": {"method": "r²SCAN", "program": "our DFT code", "energy_above_hull_meV_per_atom": 0, "magnetic_order": "none"}, "notes_on_the_results": {"notes": ["Part of Al 3p lies far down, among the s bands, which pull its lower mark down to −11.0 eV, and can pull its centre too, which comes out at −5.53 eV, so neither is given as a value.", "The rest of the states lies in shells that aren't named, such as most elements' outer s, or in no orbital, as between the atoms. At the conduction-band bottom it is so large that the named shells are a poor description. Most metals' empty p shells aren't projected on, so their neighbours' counts and shares take in part of that weight.", "The remaining notes are on the crystal's structure and ground state.", "At its size, the gap in r²SCAN is typically 20 to 40% too narrow, by our tests, and can be under half the real one."]}, "run_times": {"this_property": ["Our DFT code, r²SCAN single point with density of states (12 atoms, 6×6×6 k-mesh, 10×10×10 k-mesh for the density of states): 42 s on 16 vCPUs (Intel Xeon)."]}}